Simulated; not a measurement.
{"formula": "CuCr2PuO8", "space_group": "Cmmm", "property": "optical response and colour of a metal", "method": {"name": "r²SCAN+U (U = 1 eV on Cr and 1 eV on Pu)", "program": "dft", "known_error": "In our tests on 21 metals, its reflectance near 633 nm missed the measured one by 4 percentage points in the median, but by 19 to 28 in copper, TiN and AuAl₂, and in an earlier test by 38 in VN."}, "notes": ["The spectrum is that of independent particles, without local fields or spin–orbit coupling. The free electrons' damping isn't calculated, but taken as 0.1 eV. The transitions between bands are smeared by 0.1 eV, and their lifetimes, which would smooth peaks and dips, are left out.", "A reflectance is a flat surface's at normal incidence, and the colour is that of its mirror reflection in daylight. They and ε are means over polarisations. The film is free-standing and has that mean ε, and the sunlight is AM1.5G. The sphere is far smaller than the wavelength, and a value for a range is a mean over photon energy. The dip is the lowest clear local minimum from 390 to 750 nm, and its place is only rough.", "These are the figures of the magnetic order that is given, and can change much with that order. The plasma energy and colour can be far off if the moments are false. Correlation, which makes the electrons of a narrow f band heavier, is left out, so the real plasma energies are probably lower. r²SCAN+U misplaces the f levels of Pu, so the transitions from or to them are unreliable.", "The lowest plasmon is taken as the first energy at which ε₁ rises through zero with an ε₂ under 2, or under 5 if that zero is sharp.", "The remaining notes are on the crystal's structure and ground state.", "r²SCAN binds monovalent Cu in oxides too weakly against divalent Cu and the metal, by about 0.1 eV for each Cu atom in our test against measurement. So it makes Cu₂O unstable against CuO and Cu, though the real one is stable.", "r²SCAN+U can choose the wrong magnetic order, or give one to a crystal that really has none."], "caution": "The crystal's structure or ground state is in some doubt; see the notes after the results.", "values": {"unscreened_plasma_energy_of_free_electrons_eV": 0.96, "least_unscreened_plasma_energy_over_polarisations_eV": 0.79, "polarisation_of_plasmon_and_onset": "along b", "lowest_plasmon_eV": null, "interband_onset_eV": null, "reflectance_percent": {"450 nm": 26, "550 nm": 27, "633 nm": 24, "650 nm": 24}, "permittivity_at_633_nm": {"ε1": 6.4, "ε2": 4.3}, "dip_in_reflectance": {"wavelength_nm": 670, "reflectance_percent": 23}, "interband_ε2": {"0.5 eV": 14, "0.75 eV": 4.6, "1 eV": 6.5, "1.25 eV": 12, "1.5 eV": 7.4, "2 eV": 4.5, "3 eV": 5.7, "5 eV": 4.9}, "colour_CIELAB": {"L*": 59, "a*": -3, "b*": 0, "C*": 3}, "sunlight_absorbed_by_an_opaque_piece_percent": 71, "daylight_through_a_10_nm_film_percent": 56, "width_of_hyperbolic_range_eV": 0.0, "absorption_of_a_small_sphere_in_water_um2_per_um3": {"400 to 700 nm": 13, "700 to 1350 nm": 7.3}, "mean_interband_ε2_from_800_to_2500_nm": 8.0}, "structure": {"cell": {"a": 6.543, "b": 6.673, "c": 5.978}, "sites": [["Cu", "2a", 0, 0, 0], ["Cr", "4l", 0, 0.5, 0.238], ["Pu", "2d", 0, 0, 0.5], ["O", "4i", 0, 0.3176, 0], ["O", "4j", 0, 0.3173, 0.5], ["O", "8o", 0.2055, 0, 0.242]], "relaxed_in": "r²SCAN+U (U = 1 eV on Cr and 1 eV on Pu)", "starting_structure": "a calculated one from the Alexandria database"}, "ground_state": {"method": "r²SCAN+U", "program": "dft", "energy_above_hull_meV_per_atom": 147, "magnetic_order": "ferrimagnetic"}, "notes_on_the_results": {"notes": ["The free electrons' plasma energy is 0.96 eV (0.8 along a, 1.2 along b and 0.8 along c). The plasmon is given for light polarised along b, where the crystal conducts best. That polarisation's ε₁ first rises through zero at 0.22 eV, but with an ε₂ of 29 that is too damped to count as a plasmon. That polarisation has no plasmon up to 24 eV.", "Up to 8 eV, the mean ε₂ of the transitions between bands has local peaks of 12 at 1.3 eV, 6.2 at 2.4 eV and 6.4 at 4.6 eV. For light polarised along b, the ε₂ of the transitions between bands is already over 1 at 0.3 eV, the lowest energy that is looked at, so no onset is given.", "At 633 nm, depending on the polarisation, it reflects 26% along a, 25% along b and 23% along c, a contrast of 3 points.", "Between 0.5 and 5 eV, a small sphere of it in water absorbs with its most prominent peak at 1.62 eV, where its cross-section for each volume is 11 μm² per μm³ and ε is 2.8 + 7.6i for the polarisation that absorbs most. By 5 eV that cross-section has risen further, to 42. The sphere's plasmon needs ε₁ near −3.5 and a small ε₂.", "From 6.86 eV to 7.49 eV, ε₁ is negative for one polarisation and positive for another, and that is the widest of several such stretches. But to count as hyperbolic it has to be larger in size than ε₂ in both, and no such range is 0.05 eV wide. Within that stretch it comes nearest at 7.24 eV, where ε is 0.01 + 4.0i along a, 1.2 + 3.5i along b and −0.85 + 4.6i along c.", "The remaining notes are on the crystal's structure and ground state.", "The ground state's moments on plutonium are the spins alone, without the orbital moments that spin–orbit coupling brings. The real moments on plutonium, and their order, may be quite different, or they may vanish.", "The crystal comes out as a metal with its U, which suits insulators: a U favours moments, and an order of charges or orbitals that would open a gap can be missed."]}, "run_times": {"this_property": ["r²SCAN+U single point with independent-particle optics (12 atoms, 720 k-points, 66 empty bands, k·p interpolation between the k-points, spin-polarised): 19 min on 16 vCPUs (AMD EPYC)."]}}